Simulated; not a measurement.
{"formula": "NpCl2F", "space_group": "Cm", "property": "relaxed structure and formation energy", "method": {"name": "r²SCAN+rVV10", "program": "dft", "known_error": "On compounds of Pa to Cm in our tests, with or without rVV10, it missed over 50 measured formation enthalpies by 0.07 to 0.08 eV per atom and 147 volumes by 2.2% on average."}, "notes": ["A learned potential took the relaxation's first steps, and DFT finished it. No distortion of lower symmetry was looked for, except any that an order of spins or orbitals brings, so the crystal may be unstable against one.", "The values with spin–orbit coupling rest on a further run, with no atom moved and the spins started along c. All the others leave it out. With Pa to Cm we haven't tested the coupling's effect on the formation energy against measurement, and it can differ much between functionals and between programs.", "The hull is built from a list of measured and predicted phases of these elements, in the same method. Most of those were relaxed by a learned potential and then loosely by DFT, which in a few left the potential's cell as it was.", "In our tests the cohesive energies of Th to Cm missed by up to 1 eV per atom.", "A label such as Np1 counts that element's sites, in the structure's order.", "The formation energy is relative to α-Np, Cl₂ molecules and F₂ molecules.", "Our list of phases has no other structure of this formula, so none was compared.", "A partly filled 5f shell has several states in r²SCAN, and a calculation can end in one that is up to 0.1 eV per atom above the lowest, with another gap and another ranking of the magnetic orders. An order of the 5f electrons can distort a crystal far more here than it really does: in our tests it strained a cubic one by 3.5%.", "The moments on neptunium are the spins alone, without the orbital moment, which opposes the spin and is usually as large or larger. The real moments on neptunium, and their order, may be quite different, or they may vanish.", "Neptunium has no stable isotope, so this crystal is radioactive.", "With spin–orbit coupling a gap in r²SCAN+rVV10 is usually too narrow, so it needn't be nearer the real one than the gap without.", "r²SCAN+rVV10 can choose the wrong magnetic order, or give one to a crystal that really has none."], "caution": "Some of these results are doubtful; see the notes after them.", "structure": {"cell": {"a": 12.883, "b": 4.112, "c": 14.155, "beta": 98.75}, "sites": [["Np", "2a", 0, 0, 0], ["Np", "2a", 0.0327, 0, 0.5038], ["Np", "2a", 0.4967, 0, 0.2505], ["Np", "2a", 0.5341, 0, 0.755], ["Cl", "2a", 0.1377, 0, 0.1842], ["Cl", "2a", 0.1703, 0, 0.6924], ["Cl", "2a", 0.3752, 0, 0.8871], ["Cl", "2a", 0.3825, 0, 0.4129], ["Cl", "2a", 0.6508, 0, 0.9491], ["Cl", "2a", 0.657, 0, 0.4252], ["Cl", "2a", 0.8616, 0, 0.1497], ["Cl", "2a", 0.8942, 0, 0.6487], ["F", "2a", 0.0066, 0, 0.3348], ["F", "2a", 0.0246, 0, 0.8372], ["F", "2a", 0.4966, 0, 0.0827], ["F", "2a", 0.5367, 0, 0.5881]], "relaxed_in": "r²SCAN+rVV10", "before_relaxation": {"source": "a calculated one from the Alexandria database", "space_group": "R3m", "cell": {"a": 4.12, "c": 20.722}, "sites": [["Np", "3a", 0, 0, 0], ["Cl", "3a", 0, 0, 0.2469], ["Cl", "3a", 0, 0, 0.4178], ["F", "3a", 0, 0, 0.6648]]}}, "values": {"formation_energy_eV_per_atom": -3.052, "energy_above_hull_meV_per_atom": 44, "cohesive_energy_eV_per_atom": 5.16, "band_gap_eV": 1.85, "gap_is_direct": false, "least_direct_gap_eV": 1.87, "density_g_per_cm3": 5.86, "volume_Å3_per_atom": 23.16, "magnetic_order": "ferromagnetic", "kind_of_order_is_decided_in_this_method": false, "net_moment_μB_per_formula_unit": 4.0, "formation_energy_with_spin_orbit_eV_per_atom": -2.987, "band_gap_with_spin_orbit_eV": 1.66, "dimensions_of_bonding": 2, "is_polar": true, "nearest_neighbours_Å": {"Np–F": 2.36, "Cl–F": 2.91, "Np–Cl": 2.91}, "neighbours": {"Np1, Np2, Np3 and Np4": "3 F at 2.36 to 2.38 Å and 6 Cl at 2.91 to 2.99 Å", "Cl1": "3 F (1 at 2.91 and 2 at 2.97 Å) and 3 Np (1 at 2.92 and 2 at 2.99 Å)", "Cl2, Cl3, Cl4, Cl6 and Cl7": "3 Np at 2.91 to 2.98 Å", "Cl5 and Cl8": "3 Np at 2.92 to 2.99 Å", "F1, F2, F3 and F4": "3 Np at 2.36 to 2.38 Å"}, "lowest_mixture_of_other_formulas": [{"formula": "NpCl3", "space_group": "P6_3/m", "share_of_atoms": 0.667, "formation_energy_eV_per_atom": -2.533, "structure_is_from": "the Materials Project"}, {"formula": "NpF3", "space_group": "P6_3cm", "share_of_atoms": 0.333, "formation_energy_eV_per_atom": -4.224, "structure_is_by_analogy": true}], "energy_above_that_mixture_meV_per_atom": 44}, "notes_on_the_results": {"notes": ["The crystal's relaxation began in space group R3m with 4 atoms in the primitive cell, and didn't keep that symmetry.", "Through its 6 Cl and 3 F, each Np shares faces with 6 Np.", "The strongest bonds, judged by their lengths, form layers, and the shortest contact between those is Cl–Cl at 3.51 Å.", "The magnetic order is undecided, since an order that lay near or below parallel spins in rougher runs has no final run on this structure.", "The band gap is indirect, from a point near k = (0, 0.44, 0) to the zone-boundary point k = (1, 0, −0.5). Both edges of the gap belong to the majority spin. The least direct gap within one spin lies at the zone-boundary point k = (1, 0, 0). r²SCAN puts the filled 5f levels of neptunium too high and the empty ones too low, so the real gap may be much wider than r²SCAN's, as it was by 1.5 to 2 eV in our tests of three dioxides. Here k is in the reciprocal axes of the conventional cell."]}, "run_times": {"relaxation_and_ground_state": ["The learned potential PET-OMat, first guess at the structure, which DFT may not use (4 atoms): 16 s on 4 vCPUs (AMD EPYC).", "r²SCAN+rVV10 single point, 12 runs (spin-polarised): from 15 s (4 atoms, 64 k-points, light settings) to 57 s (16 atoms, 16 k-points, light settings) on 4 vCPUs (Intel Xeon), summing to 6.0 min.", "r²SCAN+rVV10 single point, 5 runs (spin-polarised, light settings): from 13 s (8 atoms, 128 k-points) to 54 s (16 atoms, 64 k-points) on 16 vCPUs (Intel Xeon), summing to 2.4 min.", "r²SCAN+rVV10 relaxation, 2 runs (4 atoms, 108 k-points, spin-polarised): 72 s (2 steps) and 3.2 min (10 steps) on 4 vCPUs (Intel Xeon).", "r²SCAN+rVV10 relaxation, 5 runs (spin-polarised): from 31 s (8 atoms, 64 k-points, 2 steps) to 5.3 min (16 atoms, 108 k-points, 3 steps) on 16 vCPUs (Intel Xeon), summing to 8.7 min.", "r²SCAN+rVV10 relaxation (16 atoms, 108 k-points, spin-polarised, 11 steps): 24 min on 32 vCPUs (Intel Xeon).", "r²SCAN+rVV10 relaxation, with its SCF unconverged (16 atoms, 108 k-points, spin-polarised): 5.8 min on 16 vCPUs (Intel Xeon).", "r²SCAN+rVV10 single point with band energies, 4 runs (16 atoms, spin-polarised): from 2.1 min (25 k-points, bands at 12 k-points) to 4.5 min (108 k-points, bands at 68 k-points) on 16 vCPUs (Intel Xeon), summing to 14 min.", "r²SCAN+rVV10+SOC single point with band energies, 2 runs (16 atoms, 25 k-points): 8.7 min (bands at 12 k-points) and 34 min (with a search for the band edges over many further k-points) on 16 vCPUs (Intel Xeon).", "Together these used 33 vCPU-hours."]}}